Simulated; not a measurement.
{"formula": "WMo3Se8", "space_group": "P-6m2", "property": "core-level shift in X-ray photoemission", "of": {"line": "Se 3d", "reference": "2H-NbSe₂, in space group 194"}, "method": {"name": "r²SCAN without spin–orbit coupling, with a core electron taken out of one atom in a supercell of 108 atoms, and the valence electrons relaxed (ΔSCF). Our own script subtracts the reference crystal's result", "program": "VASP 6.6.1, with our DFT code and pydefect 0.10.1 for a charged supercell's images", "known_error": "In our tests on 31 lines of mostly covalent crystals with a gap and no oxygen or halogen, it missed the measured shifts by 0.3 eV on average, usually too high, and by about 0.9 in diamond, AlN and ZnS, while in ionic oxides most shifts were about 1 eV too high."}, "notes": ["The hole leaves the supercell charged. The screening part includes a correction of −0.05 eV for its periodic images, with the electrons' permittivity of 6.6 to 15.6 that our DFT code gives in r²SCAN.", "Counted from the valence band's top, as the known error's measurements of such crystals are too, a shift tells as much of that top as of the atom's charge. Counted from the Fermi level, as most spectra are, the line would lie higher by up to that top's real distance from the conduction band. The top is r²SCAN's, whose error differs between kinds of state, so a small shift between two crystals with unlike tops may be the functional's.", "The sites of Se are numbered as the structure lists them, and a value without a site is the mean over its atoms.", "A positive shift is a higher binding energy than the reference's. The initial-state part is from the level's depth in the ground state, and the screening part is positive where the hole is screened less well than in the reference. Satellites, vibrations and surfaces are left out.", "The level's depth is from the crystal's own cell, and the screening part from two runs of the supercell with the same settings, with the hole and without. There the hole's atom is a species of its own, and the others may have softer PAW files.", "The reference was calculated at its measured structure."], "caution": "The crystal's structure or ground state is in some doubt; see the notes after the results.", "values": {"binding_energy_from_the_valence_band_top_eV": 54.04, "binding_energy_shift_eV": 0.94, "initial_state_part_eV": 0.6, "screening_part_eV": 0.34, "binding_energy_from_the_valence_band_top_by_site_eV": {"Se1": 54.02, "Se2": 54.02, "Se3": 54.11, "Se4": 54.02}, "binding_energy_shift_by_site_eV": {"Se1": 0.92, "Se2": 0.92, "Se3": 1.01, "Se4": 0.92}, "initial_state_part_by_site_eV": {"Se1": 0.61, "Se2": 0.61, "Se3": 0.57, "Se4": 0.61}, "screening_part_by_site_eV": {"Se1": 0.31, "Se2": 0.31, "Se3": 0.44, "Se4": 0.31}, "counted_from": "the valence band's top", "reference_counted_from": "the Fermi level"}, "structure": {"cell": {"a": 3.304, "c": 26.215}, "sites": [["W", "1a", 0, 0, 0], ["Mo", "1b", 0, 0, 0.5], ["Mo", "2h", "1/3", "2/3", 0.2502], ["Se", "2g", 0, 0, 0.187], ["Se", "2g", 0, 0, 0.3135], ["Se", "2h", "1/3", "2/3", 0.0635], ["Se", "2h", "1/3", "2/3", 0.4368]], "relaxed_in": "r²SCAN+rVV10", "starting_structure": "an ordered model of a disordered alloy, made by putting other elements into a structure from the Materials Project or the Crystallography Open Database and relaxing it with the learned potential PET-OMat"}, "ground_state": {"method": "r²SCAN+rVV10", "program": "our DFT code", "energy_above_hull_meV_per_atom": 0, "magnetic_order": "none"}, "notes_on_the_results": {"notes": ["The remaining notes are on the crystal's structure and ground state.", "At its size, the gap in r²SCAN+rVV10 is typically 20 to 40% too narrow, by our tests, and can be under half the real one."]}, "run_times": {"this_property": ["Our DFT code, r²SCAN DFPT permittivity and Born charges with their ground state (12 atoms, 242 k-points, further k-points of its own for the field's response): 47 s on 16 vCPUs (AMD EPYC).", "pydefect, image-charge correction: 2 s on 4 vCPUs (AMD EPYC).", "Its runs, timed or not, include those on its reference."]}}